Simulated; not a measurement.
{"material": "amorphous Ta₅₂Ga₃₅Nb₁₃ oxide", "nominal_atomic_percent": {"Ga": 11.11, "Nb": 4.13, "O": 68.25, "Ta": 16.51}, "how_its_cells_were_made": "The learned potential PET-MAD-S 1.6 cooled 6 melts of about 101 atoms (starting temperature 4100 to 4500 K) at 90 to 99 K/ps, with its pressure corrected to DFT's, to 45% of their starting temperature, and then to 300 K in a few ps. VASP, in r²SCAN+rVV10 without spin, then relaxed each glass's atoms and volume at 0 K. Springs kept the hot anions from pairing. So fast a quench leaves more disorder than a real glass has, and the composition may really crystallise or unmix.", "cell": "Number 1 of 6. One cell's values scatter about the glass's.", "atoms_in_the_cell": {"Ga": 11, "Nb": 4, "O": 69, "Ta": 17}, "structure": {"method": "A learned potential's quench, last relaxed in r²SCAN+rVV10 by our DFT code.", "cubic_cell_side_angstrom": 11.198, "positions_angstrom": {"Ga": [[5.69, 9.05, 8.27], [6.5, 8.18, 5.16], [4.7, 9.99, 11.14], [7.72, 8.88, 0.14], [3.62, 10.85, 2.9], [3.53, 7.58, 3.97], [10.02, 0.23, 0.12], [10.77, 8.62, 1.27], [5.72, 3.96, 7.2], [8.1, 1.28, 5.03], [1.34, 9.69, 3.9]], "Nb": [[5.13, 5.17, 3.69], [10.25, 3.56, 3.99], [2.38, 4.84, 8.09], [7.63, 6.23, 9.17]], "O": [[6.83, 8.79, 3.46], [7.85, 0.38, 3.5], [7.4, 4.73, 7.36], [7.76, 4.44, 1.08], [9.14, 0.65, 6.31], [9.9, 5.74, 0.85], [9.59, 9.64, 7.94], [3.71, 6.17, 2.74], [2.09, 3.11, 7.24], [1.41, 5.54, 1.73], [3.0, 9.37, 10.78], [3.58, 4.48, 4.61], [9.75, 2.49, 8.21], [9.59, 4.39, 6.06], [10.29, 3.45, 2.09], [0.41, 0.73, 7.18], [5.09, 6.97, 4.74], [6.45, 1.3, 5.89], [5.79, 2.41, 8.2], [9.53, 9.63, 0.32], [7.25, 10.48, 0.99], [6.14, 5.41, 10.19], [0.3, 4.82, 8.04], [9.29, 5.34, 3.76], [4.73, 0.6, 10.57], [11.17, 1.94, 3.98], [5.55, 10.94, 8.03], [10.35, 7.47, 5.97], [10.8, 0.25, 9.68], [2.48, 1.69, 9.36], [0.55, 4.63, 4.56], [7.93, 9.28, 5.86], [8.32, 7.48, 10.21], [3.51, 0.89, 6.24], [0.39, 7.6, 11.11], [2.56, 10.57, 8.21], [9.22, 1.9, 0.12], [2.09, 3.22, 2.91], [1.19, 9.3, 5.67], [5.14, 0.01, 3.99], [6.61, 2.45, 10.8], [1.46, 2.41, 0.59], [11.11, 0.48, 1.58], [7.74, 6.81, 5.67], [4.04, 8.21, 8.4], [1.08, 8.07, 8.09], [2.08, 5.56, 9.89], [7.03, 7.78, 7.96], [6.1, 9.25, 10.17], [5.34, 9.31, 6.16], [2.29, 6.17, 6.87], [9.21, 6.39, 8.01], [7.28, 7.39, 1.25], [11.07, 4.13, 10.59], [8.01, 0.54, 9.07], [4.84, 10.05, 1.75], [8.69, 4.58, 9.72], [1.95, 0.26, 3.66], [3.05, 0.88, 1.58], [3.21, 9.3, 3.85], [1.86, 6.92, 4.52], [8.4, 3.01, 4.44], [4.13, 3.44, 11.08], [6.03, 4.26, 5.33], [0.93, 9.12, 2.3], [9.64, 7.76, 2.49], [4.24, 4.65, 7.95], [7.01, 5.64, 3.48], [5.32, 4.13, 2.11]], "Ta": [[9.76, 4.32, 7.99], [6.28, 1.11, 9.35], [2.5, 8.96, 9.02], [0.98, 7.55, 6.23], [3.1, 1.9, 11.11], [0.7, 5.78, 0.05], [5.15, 0.04, 6.0], [1.15, 1.55, 2.4], [9.47, 3.7, 0.31], [8.55, 6.34, 2.13], [2.12, 1.24, 7.55], [9.82, 0.48, 8.06], [5.99, 4.04, 0.29], [7.89, 5.01, 5.25], [6.62, 10.43, 2.73], [2.07, 4.97, 3.51], [8.87, 8.22, 7.01]]}}, "density": {"method": "The volume that VASP's r²SCAN+rVV10 gave after the learned potential's quench.", "known_error": "It was 4% from the measured density (root mean square) in 45 oxide glasses and dense films.", "g_per_cm3": 6.29}, "thermal_conductivity": {"method": "Calculated by the harmonic theory of Allen and Feldman, in r²SCAN+rVV10 without spin, by our plane-wave PAW DFT code. That relaxed the cell's atoms again at its volume, to 0.003 eV/Å, and found its force constants by perturbation theory, at 500 eV and Γ. They were interpolated to 4×4×4 wavevectors, with the long-ranged forces of the Born charges. A mode's diffusivity sums its couplings to the others by the heat flux, and we gave that sum's delta function a Gaussian's standard deviation of 1.1 meV, which is four spacings of the lower half of the modes. The modes have Bose–Einstein statistics, and the structure is frozen at every temperature. Anharmonicity, the long free paths of sound waves, any electrons' heat and a film's interfaces are left out.", "known_error": "It usually reads low, and it failed its check on films. For about 55 bulk oxide glasses at room temperature, it gave a median 0.8 of the measured value, and 0.65 to 1.1 for eight in ten. About a quarter of those were measured as diffusivities, which we multiplied by our own heat capacities. For 19 oxide and nitride films the median was 0.8 too, but that range was 0.5 to 1.6, and it predicted the changes between one laboratory's films no better than assuming none. In–Zn and In–Ga–Zn oxides read 0.45 to 0.75, and no oxide of Hf or Zr could be checked. Other temperatures are nearly unchecked, and the cold values can be much lower still, as Si₃N₄'s was at 100 K.", "at_300_k_w_per_m_k": 0.649, "along_x_y_and_z_at_300_k_w_per_m_k": [0.711, 0.588, 0.65], "by_temperature_w_per_m_k": {"100 K": 0.358, "150 K": 0.469, "200 K": 0.548, "250 K": 0.606, "300 K": 0.649, "400 K": 0.707, "500 K": 0.74, "600 K": 0.761}}, "dielectric_response": {"method": "Perturbation theory in r²SCAN+rVV10 by our DFT code, on a shifted 2×2×2 mesh, with the ions' part from the harmonic modes at Γ. One soft mode can dominate that part in a cell.", "known_error": "These weren't themselves checked against measurements. In 356 oxide cells both constants were a median 2% above those of a method in VASP, whose static constant erred by about 25% against measured oxides. That one was 1.6 to 1.8 times too high for five of nine films with much La or Zr, and only 0.4 to 0.6 of the four highest measured constants, those of Nb₂O₅, SrTa₂O₆, LaLuO₃ and a bismuth borate.", "electronic_dielectric_constant": 3.91, "static_dielectric_constant": 15.6, "mean_born_charges_e": {"Ga": 3.25, "Nb": 5.93, "O": -2.26, "Ta": 5.69}}, "run_times": ["r²SCAN+rVV10 relaxation, perturbation theory with a field and Allen–Feldman sums in our DFT code (101 atoms): 608 s on 16 vCPUs (AMD EPYC)."]}